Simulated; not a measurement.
{"formula": "Ti5Ta2Al2", "space_group": "C2/m", "property": "magnetic moments under pressure", "method": {"name": "r²SCAN, from cells of slightly less and more volume with the shape and atoms relaxed, at 0 K", "program": "dft", "known_error": "In our tests of r²SCAN on three strongly magnetic metals, the net moment's fall with pressure was within 12% of the measured one in two of them, but three times too small in YFe₂, and in 29 crystals whose d ln m/d ln V was 1 or more, another meta-GGA found no magnetic order in half, and typically differed by a factor of two in the rest."}, "notes": ["The values leave out spin–orbit coupling.", "The remaining notes are on the crystal's structure and ground state.", "r²SCAN can give a metal moments that are too large, or that the real one lacks, and can choose the wrong order."], "caution": "The crystal's structure or ground state is in some doubt; see the notes after the results.", "structure": {"cell": {"a": 9.693, "b": 3.669, "c": 9.138, "beta": 109.37}, "sites": [["Ti", "2a", 0, 0, 0], ["Ti", "4i", 0.3308, 0, 0.442], ["Ti", "4i", 0.3361, 0, 0.7746], ["Ta", "4i", 0.3333, 0, 0.1144], ["Al", "4i", 0.0017, 0, 0.337]], "relaxed_in": "r²SCAN", "starting_structure": "a calculated one from the Alexandria database"}, "values": {"log_moment_slope_with_log_volume": 3.88, "hydrostatic_bulk_modulus_GPa": 129}, "ground_state": {"method": "r²SCAN", "program": "dft", "energy_above_hull_meV_per_atom": 83, "magnetic_order": "antiferromagnetic", "kind_of_order_is_decided_in_this_method": false}, "notes_on_the_results": {"notes": ["With 2% less and more volume (steps of 0.02 in ln V), and the shape and atoms relaxed, in the same magnetic order, the pressure changes by +2.68 and −2.49 GPa, which is a bulk modulus of 129 GPa. Each 1% of volume changes a by 0.41%, b by 0.25% and c by 0.37%, and the angles too.", "The integral of the spin density's size, which is 0.30 μB per atom, changes by −7.89% when squeezed and by +7.64% when stretched, so d ln m/d ln V is 3.88.", "The remaining notes are on the crystal's structure and ground state.", "The magnetic order is undecided, since the lowest states are too close to rank with confidence."]}, "run_times": {"this_property": ["r²SCAN relaxation in a fixed cell, 9 runs (18 atoms, 400 k-points, spin-polarised): from 89 s (4 steps) to 2.4 min (5 steps) on 16 vCPUs (Intel Xeon), summing to 16 min."]}}